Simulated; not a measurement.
{"formula": "TlPbF3", "space_group": "R3c", "property": "refractive index and optical absorption", "method": {"name": "r²SCAN by independent particles, moved to HSE06's gap, without excitons, local fields, phonons or spin–orbit coupling", "program": "dft", "known_error": "In our tests on 54 crystals with direct gaps over 1.2 eV, it missed the refractive index measured below the gap by 3% on average, while Abbe numbers were about a quarter too high, and absorption near the edge was often only half the measured."}, "notes": ["If p, d or f levels of Tl and Pb form a band edge, spin–orbit coupling mixes them, which can brighten a weak or forbidden transition, though not one that parity forbids.", "The onsets share the error of HSE06's gap. In our tests on ten halides of Tl or Pb, HSE06 without spin–orbit coupling missed the measured gap by 0.3 eV on average, either way.", "In our tests on five halides of Tl or Pb, HSE06's gap with the coupling was 0.4 to 1.0 eV narrower than the measured one.", "Coordinates of k are in the reciprocal axes of the conventional cell.", "The remaining notes are on the crystal's structure and ground state.", "Without spin–orbit coupling, the gap in r²SCAN of a halide of Tl or Pb is typically about 10% too narrow.", "With spin–orbit coupling a gap in r²SCAN is usually too narrow, so it needn't be nearer the real one than the gap without."], "caution": "Some of these results are doubtful; see the notes after them.", "structure": {"cell": {"a": 6.808, "c": 14.79}, "sites": [["Tl", "6a", 0, 0, 0], ["Pb", "6a", 0, 0, 0.248], ["F", "18b", 0.1125, 0.3988, 0.305]], "relaxed_in": "r²SCAN", "starting_structure": "a calculated one, made by putting other elements into a structure from the Materials Project or the Crystallography Open Database and relaxing it with the learned potential PET-OMat"}, "values": {"refractive_index_at_long_wavelengths": 1.87, "electronic_permittivity": 3.5, "refractive_index_at_589_nm": 1.92, "refractive_index_at_589_nm_by_polarisation": {"across c": 1.89, "along c": 1.97}, "birefringence_at_long_wavelengths": 0.063, "birefringence_at_589_nm": 0.073, "abbe_number": 26, "onset_of_direct_absorption_at_1_per_μm_eV": 4.93, "onset_above_band_gap_eV": 0.21, "onset_of_direct_absorption_at_10_per_μm_eV": 5.29, "direct_absorption_at_589_nm_per_μm": 0, "efficiency_of_an_ideal_solar_cell_0.5_μm_thick_by_direct_absorption_percent": 0.0}, "ground_state": {"method": "r²SCAN", "program": "dft", "energy_above_hull_meV_per_atom": 26, "magnetic_order": "none"}, "notes_on_the_results": {"notes": ["Every transition is moved up by 0.70 eV, which makes the least direct gap 4.89 eV, as in HSE06. The band gap in HSE06 is 4.72 eV, and without phonons nothing is absorbed between the two.", "The transition across r²SCAN's least direct gap, at the zone-boundary point k = (0, 0.5, 1), is weak: its Kane energy 2|p|²/m is 0.09 eV, as a mean over polarisations (0.13 across c and 0.00 along c). The first transition at that point whose mean Kane energy is 1 eV or more lies 0.40 eV higher.", "The polarisations' onsets lie close together: their spread, from where one reaches 1 per μm to where all do, is 0.04 eV.", "Up to 12 eV, the mean ε₂, smoothed by 0.1 eV, has peaks of 5.3 at 5.8 eV and 4.3 at 7.8 eV.", "Spin–orbit coupling, which is left out, narrows the least direct gap by 0.30 eV, and may move the onsets by as much."]}, "run_times": {"this_property": ["HSE06 single point with band energies (10 atoms, 3×3×3 k-mesh, bands at 3 k-points): 9 s on 16 vCPUs (AMD EPYC).", "r²SCAN single point with independent-particle optics (10 atoms, 80 k-points, 87 bands, k·p interpolation between the k-points): 25 s on 4 vCPUs (AMD EPYC).", "r²SCAN single point with independent-particle optics (10 atoms, 80 k-points, 1 k-point for the optics, 21 empty bands): 8 s on 4 vCPUs (AMD EPYC).", "Together these used 4.6 vCPU-minutes."]}}